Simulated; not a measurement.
{"formula": "ZnBeTe2", "space_group": "R3m", "property": "dielectric response", "method": {"name": "r²SCAN perturbation theory for the field, and r²SCAN+rVV10 finite displacements for the vibrations, at 0 K", "program": "dft", "known_error": "In our tests against measurements, in r²SCAN, electronic permittivities of main-group and closed-shell compounds were typically 4% too high (65 crystals), and static ones under 20 were 4% off (85, mostly measured at room temperature)."}, "notes": ["The indices and the reflectance, at normal incidence, hold well below the gap and above the vibrations, and the polarisability is by Clausius and Mossotti's relation. A single permittivity is a mean over directions, and the single index and the reflectance follow from the mean electronic permittivity. The principal indices are listed lowest first, and the birefringence is their spread.", "Tensors have x along a and y in the plane of a and b, and a Born tensor is that of the atom at its site's listed position, with a row for each direction of the field. An element's sites are numbered in the structure's order.", "The listed frequencies are harmonic, at Γ and transverse, with each degenerate set given once. Stability away from Γ wasn't calculated.", "The static permittivity is for a cell that keeps its shape, so it leaves out any part from a piezoelectric strain.", "The values leave out spin–orbit coupling.", "The remaining notes are on the crystal's structure and ground state.", "The gap in r²SCAN+rVV10 is typically 20 to 30% too narrow, by our tests.", "With spin–orbit coupling a gap in r²SCAN+rVV10 is usually too narrow, so it needn't be nearer the real one than the gap without."], "structure": {"cell": {"a": 4.146, "c": 20.369}, "sites": [["Zn", "3a", 0, 0, 0], ["Be", "3a", 0, 0, 0.4988], ["Te", "3a", 0, 0, 0.1286], ["Te", "3a", 0, 0, 0.6184]], "relaxed_in": "r²SCAN+rVV10", "starting_structure": "a calculated one from the Alexandria database"}, "values": {"static_permittivity": 9.29, "electronic_permittivity": 7.34, "ionic_permittivity": 1.95, "refractive_index": 2.71, "principal_refractive_indices": [2.701, 2.701, 2.725], "birefringence": 0.024, "reflectance_below_the_gap": 0.212, "electronic_polarisability_Å3_per_formula_unit": 16.4, "static_permittivity_tensor": [[9.3, 0, 0], [0, 9.3, 0], [0, 0, 9.28]], "electronic_permittivity_tensor": [[7.3, 0, 0], [0, 7.3, 0], [0, 0, 7.43]], "born_charges_e": [{"site": "Zn", "mean": 1.89, "tensor": [[1.85, 0, 0], [0, 1.85, 0], [0, 0, 1.96]]}, {"site": "Be", "mean": 1.59, "tensor": [[1.6, 0, 0], [0, 1.6, 0], [0, 0, 1.55]]}, {"site": "Te1", "mean": -1.65, "tensor": [[-1.72, 0, 0], [0, -1.72, 0], [0, 0, -1.51]]}, {"site": "Te2", "mean": -1.82, "tensor": [[-1.73, 0, 0], [0, -1.73, 0], [0, 0, -1.99]]}], "infrared_active_frequencies_cm-1": [55, 152, 194, 196, 397, 463], "permittivity_that_each_adds": [0.12, 0.04, 0.36, 0.56, 0.65, 0.22], "other_optical_frequencies_cm-1": [], "highest_polar_longitudinal_frequency_cm-1": 483}, "ground_state": {"method": "r²SCAN+rVV10", "program": "dft", "energy_above_hull_meV_per_atom": 28, "magnetic_order": "none"}, "notes_on_the_results": {"notes": ["Of the 1.95 that the ions add to the mean permittivity, 0.65 comes from the vibration at 397 cm⁻¹ (kinetic energy 94% Be), 0.56 from that at 196 cm⁻¹ (63% Zn and 37% Te) and 0.36 from that at 194 cm⁻¹ (76% Zn and 24% Te). The lowest vibration that adds 0.1 or more is at 55 cm⁻¹ (80% Te and 17% Zn), and adds 0.12. The polar vibrations' mean frequency, weighted by what each adds and taken over inverse squares, is 167 cm⁻¹.", "The lowest optical vibration's kinetic energy is 80% Te and 17% Zn, and the highest one's 97% Be."]}, "run_times": {"this_property": ["r²SCAN+rVV10 finite-difference Γ-point phonons with their ground state (4 atoms, 196 k-points): 24 s on 16 vCPUs (Intel Xeon).", "r²SCAN DFPT permittivity and Born charges with their ground state (4 atoms, 196 k-points, further k-points of its own for the field's response): 33 s on 4 vCPUs (Intel Xeon).", "Together these used 8.6 vCPU-minutes."]}}